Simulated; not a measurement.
{"series": "HF splitting across the bonds of amorphous LaAlO₃", "what_changes": "the bond", "about": "These values are gathered from the members' own records, and the series may have further members that aren't given here. A pair of members is compared in the methods that have both. The methods disagree on it if two put it in opposite orders, each by more than any stated margin, and it's otherwise too close to tell if one is within that margin. Signs are counted likewise. A percentage is null where the mean size is within the margin. Agreement between methods doesn't show that they're right.", "quantities": [{"quantity": "the lowest energy of reaction, in eV", "methods_and_checks": ["Plane-wave PAW DFT in VASP 6.6.1, at Γ, in periodic amorphous cells with no surface, which a learned potential quenched or annealed and DFT relaxed. The learned potential PET-MAD searched the bonds, and r²SCAN+rVV10 repeated a few. The other methods are single points at its structures. A molecule H–Y splits across a bond M–X, to give M–Y and X–H. It reacts, with no second one to help it, and energies have no zero-point term. A top is a path's highest saddle, and its barrier counts from the lowest minimum found before it, inside the film. A lowest value is among the few bonds that DFT repeated, and a typical one is a mean over about three near the potential's median. Energies over the free gas include the strain of making room in a cell of fixed volume, which a surface would spare, and which can outweigh the bonds' own energies in a dense film or for a large molecule. At a metal, Y usually ends among several cations, of which M is only one and needn't be the nearest, so a film's different bonds can give much the same products. In a silicate X may have no second Si, so that the reaction there cuts no bridge between two Si. These reactions missed our thin check against measurements: the lowest energies of reaction were about 1.1 eV (530%) too low, the measured ones lay between our lowest and typical ones, and one of three orders was wrong. In small molecules all four functionals put such tops about 0.2 eV (15%) under CCSD(T)'s, so their agreement doesn't bound the error. A typical value is also unsure by about 0.2 eV (11 to 27%), from the choice of bonds. In films with a metal, a harder search moved values by up to 0.4 eV (about half their size), and a large molecule's typical ones by far more."], "members": [{"member": "Al–O", "note": "M and X stay bonded.", "r²SCAN+rVV10": -2.16, "r²SCAN": -1.99, "rev-vdW-DF2": -1.78, "PBE0-D3(BJ)": -2.09}, {"member": "La–O", "note": "M and X stay bonded.", "r²SCAN+rVV10": -2.62, "r²SCAN": -2.44, "rev-vdW-DF2": -2.29, "PBE0-D3(BJ)": -2.56}], "agreement": {"margin": 0.1, "all methods": {"on_each_member's_sign": {"agree": 2, "disagree": 0}, "on_each_pair's_order": {"agree": 1, "disagree": 0}}, "r²SCAN against r²SCAN+rVV10": {"on_each_member's_sign": {"agree": 2, "disagree": 0}, "on_each_pair's_order": {"agree": 1, "disagree": 0}, "mean_difference": 0.175, "mean_absolute_difference_as_percent_of_the_mean_size": 7.3, "mean_absolute_difference_in_changes_between_members_as_percent_of_their_mean_size": 2.2}, "rev-vdW-DF2 against r²SCAN+rVV10": {"on_each_member's_sign": {"agree": 2, "disagree": 0}, "on_each_pair's_order": {"agree": 1, "disagree": 0}, "mean_difference": 0.355, "mean_absolute_difference_as_percent_of_the_mean_size": 14.9, "mean_absolute_difference_in_changes_between_members_as_percent_of_their_mean_size": 10.9}, "PBE0-D3(BJ) against r²SCAN+rVV10": {"on_each_member's_sign": {"agree": 2, "disagree": 0}, "on_each_pair's_order": {"agree": 1, "disagree": 0}, "mean_difference": 0.065, "mean_absolute_difference_as_percent_of_the_mean_size": 2.7, "mean_absolute_difference_in_changes_between_members_as_percent_of_their_mean_size": 2.2}}}, {"quantity": "a typical energy of reaction, in eV", "methods_and_checks": ["Plane-wave PAW DFT in VASP 6.6.1, at Γ, in periodic amorphous cells with no surface, which a learned potential quenched or annealed and DFT relaxed. The learned potential PET-MAD searched the bonds, and r²SCAN+rVV10 repeated a few. The other methods are single points at its structures. A molecule H–Y splits across a bond M–X, to give M–Y and X–H. It reacts, with no second one to help it, and energies have no zero-point term. A top is a path's highest saddle, and its barrier counts from the lowest minimum found before it, inside the film. A lowest value is among the few bonds that DFT repeated, and a typical one is a mean over about three near the potential's median. Energies over the free gas include the strain of making room in a cell of fixed volume, which a surface would spare, and which can outweigh the bonds' own energies in a dense film or for a large molecule. At a metal, Y usually ends among several cations, of which M is only one and needn't be the nearest, so a film's different bonds can give much the same products. In a silicate X may have no second Si, so that the reaction there cuts no bridge between two Si. These reactions missed our thin check against measurements: the lowest energies of reaction were about 1.1 eV (530%) too low, the measured ones lay between our lowest and typical ones, and one of three orders was wrong. In small molecules all four functionals put such tops about 0.2 eV (15%) under CCSD(T)'s, so their agreement doesn't bound the error. A typical value is also unsure by about 0.2 eV (11 to 27%), from the choice of bonds. In films with a metal, a harder search moved values by up to 0.4 eV (about half their size), and a large molecule's typical ones by far more."], "members": [{"member": "Al–O", "note": "It's over 2 bonds. The potential found a path of this reaction's own at only 7 of 24 random bonds. M and X stay bonded at 2 of them. A doubt at one of them: With the gas taken from the path's start, the film relaxes to a form 0.95 eV over its first, so energies over the bare film may be too high by as much. A doubt at one of them: With the gas taken from the path's start, the film relaxes to a form 0.36 eV over its first, so energies over the bare film may be too high by as much.", "r²SCAN+rVV10": -0.55, "r²SCAN": -0.36, "rev-vdW-DF2": -0.35, "PBE0-D3(BJ)": -0.38}, {"member": "La–O", "note": "It's over 3 bonds. The potential found a path of this reaction's own at only 15 of 24 random bonds.", "r²SCAN+rVV10": -1.02, "r²SCAN": -0.83, "rev-vdW-DF2": -0.79, "PBE0-D3(BJ)": -0.86}], "agreement": {"margin": 0.1, "all methods": {"on_each_member's_sign": {"agree": 2, "disagree": 0}, "on_each_pair's_order": {"agree": 1, "disagree": 0}}, "r²SCAN against r²SCAN+rVV10": {"on_each_member's_sign": {"agree": 2, "disagree": 0}, "on_each_pair's_order": {"agree": 1, "disagree": 0}, "mean_difference": 0.19, "mean_absolute_difference_as_percent_of_the_mean_size": 24.2, "mean_absolute_difference_in_changes_between_members_as_percent_of_their_mean_size": 0.0}, "rev-vdW-DF2 against r²SCAN+rVV10": {"on_each_member's_sign": {"agree": 2, "disagree": 0}, "on_each_pair's_order": {"agree": 1, "disagree": 0}, "mean_difference": 0.215, "mean_absolute_difference_as_percent_of_the_mean_size": 27.4, "mean_absolute_difference_in_changes_between_members_as_percent_of_their_mean_size": 6.4}, "PBE0-D3(BJ) against r²SCAN+rVV10": {"on_each_member's_sign": {"agree": 2, "disagree": 0}, "on_each_pair's_order": {"agree": 1, "disagree": 0}, "mean_difference": 0.165, "mean_absolute_difference_as_percent_of_the_mean_size": 21.0, "mean_absolute_difference_in_changes_between_members_as_percent_of_their_mean_size": 2.1}}}]}